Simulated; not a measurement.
{"formula": "BaSnS2", "space_group": "P2_1/c", "property": "the gap and the moments in HISS, a hybrid with two range separations", "method": {"name": "a middle-range hybrid, starting from the crystal as relaxed in r²SCAN+rVV10", "program": "dft", "run_in": "HISS", "in_general": "HISS has exact exchange only at middle range (Lucero et al., 2012). Spin–orbit coupling and zero-point motion are left out. Allowing for those, in our tests it usually beat HSE06 in main-group semiconductors above 1.5 eV (tetrahedral ones mostly within 0.3), copper and silver halides, and wide-gap ionic crystals, though there it stays too narrow. Narrower gaps were too wide, and transition-metal oxides' by up to 3 eV. The DFT code gives the levels and the moments, and our own scripts find the band edges among them.", "caveats": ["The authors of HISS fitted its three parameters partly to the band gaps of a small set of solids, and this crystal may have been among them."]}, "notes": ["The DFT code calculated the crystal as relaxed in r²SCAN+rVV10, with no atom moved, in HISS, which has exact exchange only at middle range, on PBE: at most 36%, where two electrons are 0.8 Å apart, and none where they meet or are far apart."], "structure": {"cell": {"a": 6.102, "b": 12.155, "c": 6.262, "beta": 97.26}, "sites": [["Ba", "4e", 0.063, 0.1188, 0.2594], ["Sn", "4e", 0.4527, 0.6317, 0.6979], ["S", "4e", 0.1311, 0.125, 0.7669], ["S", "4e", 0.4221, 0.6605, 0.1061]], "relaxed_in": "r²SCAN+rVV10", "starting_structure": "a measured one from the Crystallography Open Database"}, "values": {"band_gap_by_HISS_in_eV": 2.58, "excess_of_the_least_direct_gap_over_the_band_gap_by_HISS_in_eV": 0.18}, "notes_on_the_results": {"notes": ["Band gap (HISS): 2.58 eV, indirect, from a point near k = (0.46, 0, −0.36) to the zone-boundary point k = (0.5, 0, 0). The least direct gap is 2.76 eV, at the zone-boundary point k = (0.5, 0, 0). r²SCAN+rVV10's own gap is 2.02 eV, and its least direct gap is 2.16 eV. Here k is in the reciprocal axes of the conventional cell."]}, "run_times": {"this_calculation": ["HISS single point with band energies (16 atoms, 20 k-points, bands at 7 k-points): 4.9 min on 16 vCPUs (Intel Xeon)."]}}